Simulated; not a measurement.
{"formula": "Gd3NbO7", "space_group": "C222_1", "property": "Bader charges", "method": {"name": "r²SCAN, with Bader's analysis of the density", "program": "our DFT code", "known_error": "In our tests on over 100 crystals, our DFT code's and VASP's mean charges of an element differed by 0.01 e in the median, and by about 0.3 e at most, in perchlorates, where our DFT code's match a calculation with all the electrons."}, "notes": ["Sites are numbered by element in the order of the structure's list, and are given only where an element's atoms differ by 0.05 e or more.", "A Bader charge is not an oxidation state: in a salt it's usually smaller, and in an alloy it also counts how the atoms share the space.", "Our own script averages the atoms' charges, and gives any maximum of the density on a bond between two like atoms of a non-metal or metalloid to those atoms.", "The remaining notes are on the crystal's structure and ground state.", "In a wide-gap oxide of Ti, V, Nb, Ta, Mo or W, the gap in r²SCAN is typically 0 to 15% below the measured edge of absorption, by our tests.", "r²SCAN can choose the wrong magnetic order, or give one to a crystal that really has none."], "caution": "The crystal's structure or ground state is in some doubt; see the notes after the results.", "values": {"mean_charges_e": {"Gd": 2.17, "Nb": 2.89, "O": -1.34}, "charges_of_unlike_sites_e": {"O1": -1.42, "O2": -1.32, "O3": -1.39, "O4": -1.3, "O5": -1.35}, "mean_basin_volumes_Å3": {"Gd": 14.6, "Nb": 8.9, "O": 14.2}}, "structure": {"cell": {"a": 7.601, "b": 10.618, "c": 7.522}, "sites": [["Gd", "4a", 0.0349, 0, 0], ["Gd", "8c", 0.2324, 0.2685, 0.7593], ["Nb", "4a", 0.5024, 0, 0], ["O", "4b", 0, 0.1288, 0.25], ["O", "4b", 0, 0.5653, 0.25], ["O", "4b", 0, 0.8612, 0.25], ["O", "8c", 0.1762, 0.3729, 0.0439], ["O", "8c", 0.204, 0.3778, 0.4771]], "relaxed_in": "r²SCAN", "starting_structure": "a calculated one from the Materials Project"}, "ground_state": {"method": "r²SCAN", "program": "our DFT code", "energy_above_hull_meV_per_atom": 0, "magnetic_order": "antiferromagnetic", "kind_of_order_is_decided_in_this_method": false}, "notes_on_the_results": {"notes": ["The remaining notes are on the crystal's structure and ground state.", "The magnetic order is undecided, since the lowest states are too close to rank with confidence.", "The gap depends on the order: in r²SCAN and on the same k-points, another state, with a net moment of 7.0 μB per formula unit, has a gap that is 0.16 eV narrower."]}, "run_times": {"this_property": ["Our DFT code, r²SCAN single point with Bader charges (22 atoms, 128 k-points, spin-polarised): 70 s on 16 vCPUs (AMD EPYC)."]}}